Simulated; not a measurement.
{"title": "Infrared bands before and after a step. First ligand exchange, on α-cristobalite SiO₂(101) with 4.9 single silanols per nm²: SiMe₃Cl binds at O–H and loses Me as CH₄", "sort": "first ligand exchange", "process": "Steps of this sort occur in an inhibitor's adsorption for area-selective deposition. These molecules and this surface are one of many combinations that were calculated for comparison, and need not be a working process.", "equation": "O–H* + SiMe₃Cl → O–SiMe₂Cl* + CH₄", "notation": "A star marks what is bound to the surface. Me is methyl.", "surface": "α-cristobalite SiO₂(101) with 4.9 single silanols per nm²", "molecules": ["SiMe₃Cl, chlorotrimethylsilane", "CH₄, methane"], "series": [{"series": "on several surfaces: SiMe₃Cl binds at X–H and loses Me as CH₄", "what_changes": "the surface", "here": "α-cristobalite SiO₂(101) with 4.9 single silanols per nm²"}, {"series": "on α-cristobalite SiO₂(101) with 4.9 single silanols per nm²: SiClL₃ binds at O–H and loses L as HL", "what_changes": "the ligand L", "here": "Me"}, {"series": "on α-cristobalite SiO₂(101) with 4.9 single silanols per nm²: a precursor of Si binds at O–H and loses Me as CH₄", "what_changes": "the rest of the precursor", "here": "SiMe₃Cl"}, {"series": "on α-cristobalite SiO₂(101) with 4.9 single silanols per nm²: SiMe₃Cl binds at O–H and loses L as HL", "what_changes": "which ligand L reacts", "here": "Me"}], "method": {"structures": "The slab was cut from the bulk crystal, with two sheets of tetrahedra. Its lowest layers are held at the bulk's places, and their cut bonds are capped with H. Its top was annealed with the learned potential PET-MAD-S 1.6, and r²SCAN+rVV10 then chose among several forms. The cell has r²SCAN+rVV10's own lattice constants. A learned potential (or in a few steps a rule) proposed the step's product, and r²SCAN+rVV10 in our DFT code relaxed it and the surface before the step. Lower forms may exist. The periodic cell is 12.86 by 12.86 Å at 99°, with about 10 Å of vacuum along z. For this record each method relaxed all but the 40 held atoms again, in that same cell, by our quasi-Newton optimiser on VASP's forces, to 0.015 eV/Å unless a doubt says otherwise.", "dft": "Plane-wave PAW DFT in VASP 6.6.1, with a cutoff of 520 eV, the Γ point alone, Gaussian smearing of 0.01 eV, a dipole correction, and no spin unless a note says so. A value is r²SCAN+rVV10's unless it names another method.", "vibrations": "Each method's force constants are from central differences of its forces, at ±0.03 Å, or ±0.015 Å for an H on C, N, O, F or another H. Only the atoms whose positions are listed move: the added and the reacting groups, some other groups whose bond to H the step stretches, shortens or turns, and some of the atoms that hold them. The others are held in place, and atoms that a translation of the slab relates share their constants.", "bands": "A band gathers nearby modes with one assignment, and gives their summed intensity and their mean wavenumber, weighted by the intensities of r²SCAN+rVV10's modes. Another method's modes, and those with every moving H replaced by D, are matched by overlap, and left out where that is poor. Modes under 300 cm⁻¹ aren't given, nor the slab's own, nor most that are dark because like groups move out of phase. A band's coupling is the kinetic energy that the held neighbours would have as free masses, as a share of its own. It's stated from 4%, where the band is less sure, and the band is left out from 8%, or from 30% for a ligand's own motion. Some that are given still lie among the slab's own phonons, and would mix with them.", "assignments": "Our code makes the assignments, by each bond's share of the potential energy and the bends' kinetic energies. Shares are rough for bends, and for bonds in a ring or a bridge, so a name with a share under half is unsure too. “On” lists a group's bonded neighbours, and a dash says nothing of a bond's order. Symmetric and antisymmetric compare a bridge's bonds to like atoms, and otherwise the like bonds of the atom that is named first. A skeletal bend changes the directions of the named atom's bonds to heavy atoms. Its share is scaled down above 1100 cm⁻¹, where such motion is mostly recoil. A group is called hydrogen-bonded if its H points towards a C, N, O or F within 2.2 Å, and weakly so within 2.6 Å. Those limits are 2.3 and 2.9 Å for a heavier chalcogen or halogen, and 1.8 and 2.05 Å for a hydride. A force constant is the Cartesian one between the bond's two atoms, along the bond, and not a valence one.", "intensities": "An intensity is the usual double-harmonic one, per mole of cells, for only the named directions of the field. The normal one is from the slope of the whole cell's dipole, so it includes the slab's screening, and is that for a field in the vacuum. That slope is found from the forces in fields of ±0.1 V/Å in PBEsol, and otherwise from the displacements. The in-plane one sums both directions, from PBEsol's Born charges by perturbation theory, with no dipole correction. These are rough on so few k-points, and what their sum misses zero by is taken off the slab's own heavy atoms. ", "anharmonicity": "“With anharmonicity” is an estimate for stretches of H, which takes each bond as a Morse oscillator whose exponent is from DFT's forces at ±0.06 Å, with one exponent for all of a carbon's H. It's rough for hydrogen-bonded groups."}, "known_errors": ["Against 27 measured bands of groups on oxides and nitrides, mostly as powders or films, r²SCAN+rVV10's wavenumbers (with anharmonicity for stretches of H, and otherwise harmonic) are a median 1.5% off, or 27 cm⁻¹, with 11 too high. 25 are within 6%, and the worst is 9% off. Of 24 differences of 20 cm⁻¹ or more between like bands, 19 have the right sign, and their median error is 60%. 2 more measured bands couldn't be matched with a calculated one. 1 hadn't finished, and couldn't turn the verdict. That missed our marks, which were a median of 2.5%, nine in ten within 6%, four signs in five, and differences to 50%.", "Intensities weren't checked on surfaces. In 21 measured bands of 8 small gases, r²SCAN+rVV10's are a median 18% off, and lie between 0.7 and 1.6 times the measured ones, which are themselves unsure by 10 to 20%.", "The former's intensities of over 10 km/mol changed by a median of under 1% (at most 87%).", "The former's intensities of over 10 km/mol changed by a median 3% (at most 25%).", "Wavenumbers are unscaled, and are for this one structure at rest, with its periodic images moving in phase. Overtones, Fermi resonances, line widths, temperature, other conformers and sites, and coupling to groups that are held are all left out."], "before_the_step": {"moving_atoms": "Si₅H₅O₅", "modes_given": "15 of 45", "bands": [{"assignment": "O–H stretch of weakly hydrogen-bonded OH on Si", "at": "O105 O106 O107", "modes": 3, "harmonic_per_cm": {"r²SCAN+rVV10": 3772, "rev-vdW-DF2": 3622, "PBEsol": 3588}, "with_anharmonicity_per_cm": 3582, "harmonic_with_D_per_cm": 2747, "normal_intensity_km_per_mol": {"r²SCAN+rVV10": 13, "rev-vdW-DF2": 8.3, "PBEsol": 4.5}, "bond_Å": {"r²SCAN+rVV10": 0.964, "rev-vdW-DF2": 0.976, "PBEsol": 0.979}, "force_constant_eV_per_Å2": 48.9, "hydrogen_bond": "2.55 Å from H to O"}, {"assignment": "O–H stretch of weakly hydrogen-bonded OH on Si", "at": "O97 O98", "modes": 2, "harmonic_per_cm": {"r²SCAN+rVV10": 3696, "rev-vdW-DF2": 3539, "PBEsol": 3491}, "with_anharmonicity_per_cm": 3499, "harmonic_with_D_per_cm": 2692, "bond_Å": {"r²SCAN+rVV10": 0.968, "rev-vdW-DF2": 0.981, "PBEsol": 0.985}, "force_constant_eV_per_Å2": 47.1, "hydrogen_bond": "2.30 Å from H to O"}, {"assignment": "bend of OH on Si", "at": "O97 O98", "share_percent": 59, "mixed_with": "Si–O stretch of OH on Si (22%); motion of the slab's own bonds (18%)", "modes": 2, "harmonic_per_cm": {"r²SCAN+rVV10": 983, "rev-vdW-DF2": 977, "PBEsol": 992}}, {"assignment": "Si–O stretch of OH on Si", "at": "O97 O98 O105 O106 O107", "share_percent": 52, "mixed_with": "bend of OH on Si (28%); motion of the slab's own bonds (20%)", "modes": 8, "harmonic_per_cm": {"r²SCAN+rVV10": 919, "rev-vdW-DF2": 899, "PBEsol": 910}, "range_per_cm": [890, 957], "by_field_per_cm": {"normal": 926, "in_plane": 914}, "harmonic_with_D_per_cm": 872, "bond_Å": {"r²SCAN+rVV10": 1.63, "rev-vdW-DF2": 1.644, "PBEsol": 1.641}, "force_constant_eV_per_Å2": 26.3}], "strongest_left_out_for_their_coupling": ["torsion of OH on Si"], "positions_Å": "Si73 4.94 7.49 11.13; Si74 1.21 10.66 11.13; Si81 4.99 12.28 11.49; Si82 1.27 15.45 11.49; Si83 8.72 9.10 11.49; O97 5.18 8.17 12.60; O98 1.45 11.35 12.60; H101 6.09 8.13 12.93; H102 2.36 11.31 12.93; O105 4.64 11.54 12.91; O106 0.92 14.72 12.91; O107 8.37 8.37 12.91; H109 5.03 10.68 13.07; H110 1.30 13.85 13.07; H111 8.76 7.50 13.07"}, "after_the_step": {"moving_atoms": "Si₆C₂H₁₀O₅Cl", "modes_given": "32 of 72", "bands": [{"assignment": "O–H stretch of OH on Si", "at": "O97", "modes": 1, "harmonic_per_cm": {"r²SCAN+rVV10": 3780, "rev-vdW-DF2": 3642, "PBEsol": 3648}, "with_anharmonicity_per_cm": 3590, "harmonic_with_D_per_cm": 2753, "bond_Å": {"r²SCAN+rVV10": 0.964, "rev-vdW-DF2": 0.975, "PBEsol": 0.976}, "force_constant_eV_per_Å2": 49.0}, {"assignment": "O–H stretch of weakly hydrogen-bonded OH on Si", "at": "O105 O106 O107", "modes": 3, "harmonic_per_cm": {"r²SCAN+rVV10": 3729, "rev-vdW-DF2": 3586, "PBEsol": 3536}, "range_per_cm": [3709, 3749], "by_field_per_cm": {"normal": 3736, "in_plane": 3728}, "with_anharmonicity_per_cm": 3529, "harmonic_with_D_per_cm": 2717, "bond_Å": {"r²SCAN+rVV10": 0.965, "rev-vdW-DF2": 0.976, "PBEsol": 0.98}, "force_constant_eV_per_Å2": 47.9, "hydrogen_bond": "2.41 Å from H to Cl or O"}, {"assignment": "antisymmetric C–H stretch of CH₃ on Si", "at": "C114 C122", "modes": 4, "harmonic_per_cm": {"r²SCAN+rVV10": 3110, "rev-vdW-DF2": 3023, "PBEsol": 3046}, "range_per_cm": [3096, 3120], "with_anharmonicity_per_cm": 2984, "harmonic_with_D_per_cm": 2301, "normal_intensity_km_per_mol": {"r²SCAN+rVV10": 4.6, "rev-vdW-DF2": 3.7, "PBEsol": 1.8}, "in_plane_intensity_km_per_mol": {"PBEsol": 10}, "bond_Å": {"r²SCAN+rVV10": 1.093, "rev-vdW-DF2": 1.102, "PBEsol": 1.103}, "force_constant_eV_per_Å2": 30.4}, {"assignment": "symmetric C–H stretch of CH₃ on Si", "at": "C114 C122", "modes": 2, "harmonic_per_cm": {"r²SCAN+rVV10": 3014, "rev-vdW-DF2": 2935, "PBEsol": 2950}, "range_per_cm": [3014, 3019], "with_anharmonicity_per_cm": 2889, "harmonic_with_D_per_cm": 2166, "normal_intensity_km_per_mol": {"r²SCAN+rVV10": 1.1, "rev-vdW-DF2": 1.2, "PBEsol": 1.5}, "in_plane_intensity_km_per_mol": {"PBEsol": 11}, "bond_Å": {"r²SCAN+rVV10": 1.094, "rev-vdW-DF2": 1.103, "PBEsol": 1.104}, "force_constant_eV_per_Å2": 30.2}, {"assignment": "antisymmetric deformation of CH₃ on Si", "at": "C114 C122", "modes": 4, "harmonic_per_cm": {"r²SCAN+rVV10": 1440, "rev-vdW-DF2": 1401, "PBEsol": 1376}, "range_per_cm": [1430, 1446], "by_field_per_cm": {"normal": 1442, "in_plane": 1435}, "harmonic_with_D_per_cm": 1039, "normal_intensity_km_per_mol": {"r²SCAN+rVV10": 9.0, "rev-vdW-DF2": 8.7, "PBEsol": 10}, "in_plane_intensity_km_per_mol": {"PBEsol": 6.7}}, {"assignment": "umbrella of CH₃ on Si", "at": "C114 C122", "modes": 2, "harmonic_per_cm": {"r²SCAN+rVV10": 1279, "rev-vdW-DF2": 1251, "PBEsol": 1222}, "range_per_cm": [1278, 1282], "harmonic_with_D_per_cm": 1019, "normal_intensity_km_per_mol": {"r²SCAN+rVV10": 11, "rev-vdW-DF2": 9.3, "PBEsol": 20}, "in_plane_intensity_km_per_mol": {"PBEsol": 63}}, {"assignment": "antisymmetric Si–O stretch of O on two Si", "at": "O98", "modes": 1, "harmonic_per_cm": {"r²SCAN+rVV10": 1120, "rev-vdW-DF2": 1076, "PBEsol": 1104}, "harmonic_with_D_per_cm": 1121, "bond_Å": {"r²SCAN+rVV10": 1.621, "rev-vdW-DF2": 1.634, "PBEsol": 1.628}, "force_constant_eV_per_Å2": 26.1}, {"assignment": "Si–O stretch of OH on Si", "at": "O97 O105 O106 O107", "share_percent": 67, "mixed_with": "motion of the slab's own bonds (21%)", "modes": 4, "harmonic_per_cm": {"r²SCAN+rVV10": 971, "rev-vdW-DF2": 946, "PBEsol": 957}, "range_per_cm": [951, 979], "by_field_per_cm": {"normal": 976, "in_plane": 969}, "harmonic_with_D_per_cm": 943, "bond_Å": {"r²SCAN+rVV10": 1.621, "rev-vdW-DF2": 1.635, "PBEsol": 1.63}, "force_constant_eV_per_Å2": 27.8}, {"assignment": "bend of OH on Si", "at": "O97 O105 O106 O107", "share_percent": 53, "mixed_with": "Si–O stretch of OH on Si (23%); motion of the slab's own bonds (14%)", "modes": 4, "harmonic_per_cm": {"r²SCAN+rVV10": 888, "rev-vdW-DF2": 869, "PBEsol": 882}, "range_per_cm": [859, 904], "by_field_per_cm": {"normal": 901, "in_plane": 880}}, {"assignment": "rock of CH₃ on Si", "at": "C114 C122", "share_percent": 50, "modes": 1, "harmonic_per_cm": {"r²SCAN+rVV10": 867, "rev-vdW-DF2": 849, "PBEsol": 839}, "normal_intensity_km_per_mol": {"r²SCAN+rVV10": 0.0, "rev-vdW-DF2": 1.0, "PBEsol": 5.7}}, {"assignment": "rock of CH₃ on Si", "at": "C114 C122", "modes": 1, "harmonic_per_cm": {"r²SCAN+rVV10": 832, "rev-vdW-DF2": 814, "PBEsol": 800}, "harmonic_with_D_per_cm": 695, "normal_intensity_km_per_mol": {"r²SCAN+rVV10": 1.5, "rev-vdW-DF2": 1.6, "PBEsol": 1.5}}, {"assignment": "antisymmetric Si–C stretch of CH₃ on Si", "at": "C114 C122", "share_percent": 59, "mixed_with": "skeletal bend at Si on two C, Cl and O (18%); rock of CH₃ on Si (15%)", "modes": 1, "harmonic_per_cm": {"r²SCAN+rVV10": 819, "rev-vdW-DF2": 799, "PBEsol": 801}, "harmonic_with_D_per_cm": 740, "normal_intensity_km_per_mol": {"r²SCAN+rVV10": 1.9, "rev-vdW-DF2": 1.4, "PBEsol": 1.8}, "bond_Å": {"r²SCAN+rVV10": 1.841, "rev-vdW-DF2": 1.853, "PBEsol": 1.845}, "force_constant_eV_per_Å2": 16.4}, {"assignment": "rock of CH₃ on Si", "at": "C114 C122", "share_percent": 78, "modes": 1, "harmonic_per_cm": {"r²SCAN+rVV10": 751, "rev-vdW-DF2": 736, "PBEsol": 721}, "harmonic_with_D_per_cm": 583, "normal_intensity_km_per_mol": {"r²SCAN+rVV10": 0.2, "rev-vdW-DF2": 0.0, "PBEsol": 0.2}}, {"assignment": "rock of CH₃ on Si", "at": "C114 C122", "share_percent": 63, "mixed_with": "antisymmetric Si–C stretch of CH₃ on Si (27%)", "modes": 1, "harmonic_per_cm": {"r²SCAN+rVV10": 699, "rev-vdW-DF2": 686, "PBEsol": 676}, "harmonic_with_D_per_cm": 549, "normal_intensity_km_per_mol": {"r²SCAN+rVV10": 0.4, "rev-vdW-DF2": 1.6, "PBEsol": 0.0}}, {"assignment": "symmetric Si–C stretch of CH₃ on Si", "at": "C114 C122", "share_percent": 47, "mixed_with": "symmetric Si–O stretch of O on two Si (25%); motion of the slab's own bonds (18%)", "coupling_percent": 14, "modes": 1, "harmonic_per_cm": {"r²SCAN+rVV10": 644, "rev-vdW-DF2": 621, "PBEsol": 622}, "harmonic_with_D_per_cm": 587, "bond_Å": {"r²SCAN+rVV10": 1.841, "rev-vdW-DF2": 1.853, "PBEsol": 1.846}, "force_constant_eV_per_Å2": 16.4}, {"assignment": "Si–Cl stretch of Cl on Si", "at": "Cl126", "share_percent": 79, "coupling_percent": 6, "modes": 1, "harmonic_per_cm": {"r²SCAN+rVV10": 461, "rev-vdW-DF2": 439, "PBEsol": 441}, "harmonic_with_D_per_cm": 444, "bond_Å": {"r²SCAN+rVV10": 2.107, "rev-vdW-DF2": 2.127, "PBEsol": 2.125}, "force_constant_eV_per_Å2": 10.1}], "strongest_left_out_for_their_coupling": ["torsion of OH on Si", "symmetric Si–O stretch of O on two Si", "skeletal bend at Si on two C, Cl and O"], "positions_Å": "Si73 4.94 7.44 11.15; Si74 1.20 10.58 11.06; Si81 5.08 12.29 11.55; Si82 1.32 15.45 11.52; Si83 8.78 9.05 11.52; O97 5.01 8.02 12.66; O98 1.27 11.25 12.53; H101 5.86 8.36 12.98; O105 4.92 11.55 12.97; O106 0.93 14.82 12.97; O107 8.50 8.32 12.94; H109 4.39 11.97 13.66; H110 1.53 14.22 13.43; H111 8.66 7.37 12.98; Si113 1.29 10.94 14.13; C114 2.19 9.38 14.49; H115 1.63 8.53 14.10; H116 3.18 9.37 14.02; H117 2.32 9.23 15.57; C122 -0.41 11.08 14.81; H123 -1.05 10.30 14.37; H124 -0.43 10.96 15.89; H125 -0.86 12.04 14.56; Cl126 2.41 12.54 14.93"}, "difference_spectrum": {"about": "r²SCAN+rVV10's harmonic spectrum of the moving groups alone, after the step less before, for a field along the normal, with Gaussian lines 20 cm⁻¹ wide at half height. These are its largest peaks above 1050 cm⁻¹ that come from the bands given, each as the km/mol of one line of the same height. A band that only shifts makes a loss beside a gain, though one of the two can be too low or too weak to be listed. Gases aren't included. Nor are any groups that were held, whose intensities can change by as much or more, as an adsorbate screens or turns them.", "peaks": [{"per_cm": 3785, "mostly": "O–H stretch of OH on Si"}, {"per_cm": 3773, "loss": 1.7, "mostly": "O–H stretch of weakly hydrogen-bonded OH on Si"}, {"per_cm": 3749, "mostly": "O–H stretch of weakly hydrogen-bonded OH on Si"}, {"per_cm": 3711, "mostly": "O–H stretch of weakly hydrogen-bonded OH on Si"}, {"per_cm": 3692, "mostly": "O–H stretch of weakly hydrogen-bonded OH on Si"}, {"per_cm": 3120, "gain": 2.6, "mostly": "antisymmetric C–H stretch of CH₃ on Si"}, {"per_cm": 3099, "gain": 2.1, "mostly": "antisymmetric C–H stretch of CH₃ on Si"}, {"per_cm": 3014, "gain": 1.1, "mostly": "symmetric C–H stretch of CH₃ on Si"}, {"per_cm": 1443, "gain": 7.8, "mostly": "antisymmetric deformation of CH₃ on Si"}, {"per_cm": 1282, "mostly": "umbrella of CH₃ on Si"}, {"per_cm": 1120, "mostly": "antisymmetric Si–O stretch of O on two Si"}], "held_groups": "By PBEsol's forces in fields of ±0.1 V/Å, and with each bond as a local mode, the held bonds' stretches' summed normal intensity goes from 23 to 27 km/mol for 3 O–H."}, "run_times": ["r²SCAN+rVV10 relaxation in VASP, after a rough warm-up in PBEsol, 2 runs (112 to 121 atoms): 394 to 509 s each on 32 vCPUs (AMD EPYC).", "r²SCAN+rVV10 force constants and dipole derivatives by finite differences in VASP, after a rough warm-up in PBEsol, 15 runs (112 to 121 atoms): 1,091 to 6,376 s each on 32 vCPUs (AMD EPYC, Intel Xeon).", "rev-vdW-DF2 relaxation in VASP, after a rough warm-up in PBEsol, 2 runs (112 to 121 atoms): 924 to 1,349 s each on 16 vCPUs (AMD EPYC).", "rev-vdW-DF2 force constants and dipole derivatives by finite differences in VASP, after a rough warm-up in PBEsol, 13 runs (112 to 121 atoms): 891 to 6,456 s each on 16 vCPUs (AMD EPYC, Intel Xeon).", "PBEsol relaxation in VASP, after a rough warm-up in PBEsol, 2 runs (112 to 121 atoms): 649 to 1,029 s each on 16 vCPUs (AMD EPYC).", "PBEsol force constants and dipole derivatives by finite differences in VASP, after a rough warm-up in PBEsol, 13 runs (112 to 121 atoms): 516 to 3,221 s each on 16 vCPUs (AMD EPYC, Intel Xeon).", "PBEsol Born charges by perturbation theory in VASP, after a rough warm-up in PBEsol, 2 runs (112 to 121 atoms): 2,656 to 5,118 s each on 16 vCPUs (Intel Xeon).", "PBEsol forces in two fields along the normal in VASP, after a rough warm-up in PBEsol, 2 runs (112 to 121 atoms): 276 to 438 s each on 16 vCPUs (AMD EPYC)."]}